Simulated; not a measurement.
{"formula": "SnC5ONH4SCl", "space_group": "P-1", "property": "effective masses", "method": {"name": "r²SCAN+rVV10 without spin–orbit coupling or phonons, as the bare bands' conductivity masses, averaged over each edge's carriers at 300 K", "program": "The DFT code and BoltzTraP2 26.3.1", "known_error": "We have no test on crystals of molecules or on bands as narrow as its electrons', whose masses depend strongly on the functional, and whose real carriers often hop as small polarons."}, "notes": ["A carrier's mass is the harmonic mean over directions.", "The distance to the next band is the least at one k-point, among the states within 0.1 eV of the edge.", "Coordinates of k are in the reciprocal axes of the conventional cell.", "The remaining notes are on the crystal's structure and ground state.", "In a crystal of molecules, the gap in r²SCAN+rVV10 was typically 35 to 45% narrower than by G₀W₀ in our tests."], "values": {"electron_mass_mₑ": 5.0, "electron_masses_by_direction_mₑ": {"at 3° from [01−1]": 3.0, "at 17° from a": 5.5, "at 7° from [1−1−1]": 12}, "electron_density_of_states_mass_mₑ": 6.7, "effective_density_of_conduction_states_at_300_K_per_cm3": 4.4e+20, "conduction_bottom_at": "near k = (0.2, 0.41, 0.34)", "distance_to_the_next_conduction_band_eV": 0.1, "hole_mass_mₑ": 2.0, "hole_masses_by_direction_mₑ": {"at 10° from a": 1.0, "at 13° from the normal to the ab plane": 3.2, "at 10° from b": 5.4}, "hole_density_of_states_mass_mₑ": 3.1, "effective_density_of_valence_states_at_300_K_per_cm3": 1.4e+20, "valence_top_at": "near k = (0.43, 0.38, 0.5)", "distance_to_the_next_valence_band_eV": 0.14}, "structure": {"cell": {"a": 5.775, "b": 7.457, "c": 9.275, "alpha": 79.6, "beta": 74.41, "gamma": 83.49}, "sites": [["N", "2i", 0.1293, 0.0284, 0.176], ["H", "2i", 0.1049, 0.3572, 0.8821], ["H", "2i", 0.3265, 0.6206, 0.9692], ["H", "2i", 0.3916, 0.1273, 0.9876], ["H", "2i", 0.4544, 0.8339, 0.7276], ["Sn", "2i", 0.2219, 0.7202, 0.4354], ["C", "2i", 0.0426, 0.2691, 0.989], ["C", "2i", 0.1055, 0.9691, 0.741], ["C", "2i", 0.2026, 0.1437, 0.0443], ["C", "2i", 0.1976, 0.7202, 0.9283], ["C", "2i", 0.2693, 0.8379, 0.7943], ["O", "2i", 0.2978, 0.9097, 0.22], ["S", "2i", 0.194, 0.1244, 0.5785], ["Cl", "2i", 0.1833, 0.4606, 0.2947]], "relaxed_in": "r²SCAN+rVV10", "starting_structure": "a measured one from the Crystallography Open Database"}, "ground_state": {"method": "r²SCAN+rVV10", "program": "dft", "energy_above_hull_meV_per_atom": 376, "magnetic_order": "none"}, "run_times": {"this_property": ["r²SCAN+rVV10 single point with band energies, 6 runs (28 atoms, 32 k-points): from 5 s (bands at 2 k-points) to 62 s (bands at 320 k-points) on 16 vCPUs, summing to 2.4 min.", "BoltzTraP2, band interpolation and Boltzmann transport (28 atoms, 5 bands, 601 irreducible k-points): 8 s on 4 vCPUs (AMD EPYC).", "Together these used 39 vCPU-minutes."]}}